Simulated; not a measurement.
{"formula": "Ni(SeO3)2", "space_group": "P2_1/c", "property": "infrared spectrum", "method": {"name": "r²SCAN+U (U = 2.4 eV on Ni), from the harmonic vibrations at Γ and the Born charges", "program": "dft", "known_error": "In our tests of r²SCAN on 200 measured infrared and Raman lines of 41 crystals, half of the frequencies were within 1.6% and nine in ten within 7%, soft ones worst, but no intensity was compared with a measurement."}, "notes": ["By symmetry, the optical modes are 12Ag + 12Bg, seen in Raman spectra alone; and 14Au + 13Bu, seen in infrared spectra alone.", "Only a few kinds of bond are examined in naming a mode's motion, so it may also stretch others.", "The lines are at their harmonic, transverse frequencies. Stability away from Γ wasn't calculated. Intensities are areas, averaged over directions and for a mole of the formula as it's written. A relative one has the largest as 100, and is null where symmetry forbids the line. Brackets give the direction of the field that is absorbed. Only the main shares of the kinetic energy are given.", "The remaining notes are on the crystal's structure and ground state.", "In a compound of low-spin Fe, Co or Ni without moments, the gap in r²SCAN+U can be too wide as well as too narrow."], "values": {"infrared_active_lines": 27, "strongest_line_cm-1": 620, "its_intensity_km_per_mol": 1958, "total_intensity_km_per_mol": 6961, "highest_polar_longitudinal_frequency_cm-1": 803, "lines": [{"frequency_cm-1": 86, "symmetry": "Ag", "relative_intensity": null, "raman_active": true, "kinetic_energy": "Se 64%, O 36%"}, {"frequency_cm-1": 105, "symmetry": "Au (∥ b)", "relative_intensity": 0, "raman_active": false, "kinetic_energy": "Se 51%, O 30%, Ni 19%"}, {"frequency_cm-1": 141, "symmetry": "Bg", "relative_intensity": null, "raman_active": true, "kinetic_energy": "Se 65%, O 35%"}, {"frequency_cm-1": 145, "symmetry": "Ag", "relative_intensity": null, "raman_active": true, "kinetic_energy": "Se 77%, O 23%"}, {"frequency_cm-1": 147, "symmetry": "Au (∥ b)", "relative_intensity": 0, "raman_active": false, "kinetic_energy": "Se 71%, O 20%"}, {"frequency_cm-1": 152, "symmetry": "Bu (⊥ b)", "relative_intensity": 1, "raman_active": false, "kinetic_energy": "Se 65%, O 25%"}, {"frequency_cm-1": 162, "symmetry": "Bg", "relative_intensity": null, "raman_active": true, "kinetic_energy": "Se 69%, O 31%"}, {"frequency_cm-1": 169, "symmetry": "Bu (⊥ b)", "relative_intensity": 3, "raman_active": false, "kinetic_energy": "O 52%, Ni 27%, Se 21%"}, {"frequency_cm-1": 177, "symmetry": "Bg", "relative_intensity": null, "raman_active": true, "kinetic_energy": "Se 69%, O 31%"}, {"frequency_cm-1": 183, "symmetry": "Ag", "relative_intensity": null, "raman_active": true, "kinetic_energy": "Se 65%, O 35%"}, {"frequency_cm-1": 220, "symmetry": "Ag", "relative_intensity": null, "raman_active": true, "kinetic_energy": "O 72%, Se 28%"}, {"frequency_cm-1": 225, "symmetry": "Bg", "relative_intensity": null, "raman_active": true, "kinetic_energy": "O 68%, Se 32%"}, {"frequency_cm-1": 230, "symmetry": "Au (∥ b)", "relative_intensity": 0, "raman_active": false, "kinetic_energy": "O 58%, Se 26%, Ni 16%"}, {"frequency_cm-1": 244, "symmetry": "Bu (⊥ b)", "relative_intensity": 10, "raman_active": false, "kinetic_energy": "O 64%, Se 28%"}, {"frequency_cm-1": 255, "symmetry": "Au (∥ b)", "relative_intensity": 7, "raman_active": false, "kinetic_energy": "O 57%, Se 25%, Ni 18%"}, {"frequency_cm-1": 261, "symmetry": "Au (∥ b)", "relative_intensity": 2, "raman_active": false, "kinetic_energy": "O 66%, Ni 18%, Se 16%"}, {"frequency_cm-1": 266, "symmetry": "Bu (⊥ b)", "relative_intensity": 0, "raman_active": false, "kinetic_energy": "O 93%"}, {"frequency_cm-1": 273, "symmetry": "Bg", "relative_intensity": null, "raman_active": true, "kinetic_energy": "O 95%"}, {"frequency_cm-1": 296, "symmetry": "Au (∥ b)", "relative_intensity": 1, "raman_active": false, "kinetic_energy": "O 63%, Ni 33%"}, {"frequency_cm-1": 305, "symmetry": "Ag", "relative_intensity": null, "raman_active": true, "kinetic_energy": "O 94%"}, {"frequency_cm-1": 337, "symmetry": "Bu (⊥ b)", "relative_intensity": 4, "raman_active": false, "kinetic_energy": "Ni 54%, Se 26%, O 20%"}, {"frequency_cm-1": 337, "symmetry": "Ag", "relative_intensity": null, "raman_active": true, "kinetic_energy": "O 93%"}, {"frequency_cm-1": 353, "symmetry": "Au (∥ b)", "relative_intensity": 0, "raman_active": false, "kinetic_energy": "O 53%, Ni 38%"}, {"frequency_cm-1": 366, "symmetry": "Bg", "relative_intensity": null, "raman_active": true, "kinetic_energy": "O 96%"}, {"frequency_cm-1": 372, "symmetry": "Bu (⊥ b)", "relative_intensity": 9, "raman_active": false, "kinetic_energy": "O 64%, Ni 30%"}, {"frequency_cm-1": 403, "symmetry": "Au (∥ b)", "relative_intensity": 0, "raman_active": false, "kinetic_energy": "O 48%, Ni 46%"}, {"frequency_cm-1": 404, "symmetry": "Bu (⊥ b)", "relative_intensity": 6, "raman_active": false, "kinetic_energy": "Ni 51%, O 45%"}, {"frequency_cm-1": 476, "symmetry": "Ag", "relative_intensity": null, "raman_active": true, "kinetic_energy": "O 93%"}, {"frequency_cm-1": 480, "symmetry": "Bg", "relative_intensity": null, "raman_active": true, "kinetic_energy": "O 91%"}, {"frequency_cm-1": 480, "symmetry": "Ag", "relative_intensity": null, "raman_active": true, "kinetic_energy": "O 97%"}, {"frequency_cm-1": 499, "symmetry": "Bg", "relative_intensity": null, "raman_active": true, "kinetic_energy": "O 96%"}, {"frequency_cm-1": 546, "symmetry": "Bu (⊥ b)", "relative_intensity": 5, "raman_active": false, "kinetic_energy": "O 74%, Ni 21%"}, {"frequency_cm-1": 551, "symmetry": "Au (∥ b)", "relative_intensity": 11, "raman_active": false, "kinetic_energy": "O 75%, Ni 23%"}, {"frequency_cm-1": 566, "symmetry": "Bu (⊥ b)", "relative_intensity": 21, "raman_active": false, "kinetic_energy": "O 68%, Ni 31%"}, {"frequency_cm-1": 566, "symmetry": "Ag", "relative_intensity": null, "raman_active": true, "kinetic_energy": "O 85%"}, {"frequency_cm-1": 568, "symmetry": "Bg", "relative_intensity": null, "raman_active": true, "kinetic_energy": "O 91%"}, {"frequency_cm-1": 577, "symmetry": "Au (∥ b)", "relative_intensity": 6, "raman_active": false, "kinetic_energy": "O 66%, Ni 33%"}, {"frequency_cm-1": 619, "symmetry": "Au (∥ b)", "relative_intensity": 1, "raman_active": false, "kinetic_energy": "O 84%", "motion": "stretches Se–O"}, {"frequency_cm-1": 620, "symmetry": "Bu (⊥ b)", "relative_intensity": 100, "raman_active": false, "kinetic_energy": "O 84%", "motion": "stretches Se–O"}, {"frequency_cm-1": 646, "symmetry": "Au (∥ b)", "relative_intensity": 40, "raman_active": false, "kinetic_energy": "O 73%, Ni 19%"}, {"frequency_cm-1": 649, "symmetry": "Bu (⊥ b)", "relative_intensity": 28, "raman_active": false, "kinetic_energy": "O 74%, Ni 17%"}, {"frequency_cm-1": 657, "symmetry": "Bu (⊥ b)", "relative_intensity": 75, "raman_active": false, "kinetic_energy": "O 87%", "motion": "stretches Se–O"}, {"frequency_cm-1": 659, "symmetry": "Au (∥ b)", "relative_intensity": 24, "raman_active": false, "kinetic_energy": "O 86%", "motion": "stretches Se–O"}, {"frequency_cm-1": 686, "symmetry": "Ag", "relative_intensity": null, "raman_active": true, "kinetic_energy": "O 91%", "motion": "stretches Se–O"}, {"frequency_cm-1": 690, "symmetry": "Bg", "relative_intensity": null, "raman_active": true, "kinetic_energy": "O 88%", "motion": "stretches Se–O"}, {"frequency_cm-1": 706, "symmetry": "Ag", "relative_intensity": null, "raman_active": true, "kinetic_energy": "O 89%", "motion": "stretches Se–O"}, {"frequency_cm-1": 730, "symmetry": "Bg", "relative_intensity": null, "raman_active": true, "kinetic_energy": "O 87%", "motion": "stretches Se–O"}, {"frequency_cm-1": 789, "symmetry": "Ag", "relative_intensity": null, "raman_active": true, "kinetic_energy": "O 93%", "motion": "stretches Se–O"}, {"frequency_cm-1": 797, "symmetry": "Bu (⊥ b)", "relative_intensity": 0, "raman_active": false, "kinetic_energy": "O 90%", "motion": "stretches Se–O"}, {"frequency_cm-1": 803, "symmetry": "Au (∥ b)", "relative_intensity": 0, "raman_active": false, "kinetic_energy": "O 90%", "motion": "stretches Se–O"}, {"frequency_cm-1": 810, "symmetry": "Bg", "relative_intensity": null, "raman_active": true, "kinetic_energy": "O 91%", "motion": "stretches Se–O"}]}, "structure": {"cell": {"a": 4.991, "b": 6.59, "c": 8.64, "beta": 124.47}, "sites": [["Ni", "2a", 0, 0, 0], ["Se", "4e", 0.3153, 0.1722, 0.8003], ["O", "4e", 0.1952, 0.0774, 0.2492], ["O", "4e", 0.2761, 0.7251, 0.5799], ["O", "4e", 0.3035, 0.1618, 0.9977]], "relaxed_in": "r²SCAN+U (U = 2.4 eV on Ni)", "starting_structure": "a guess, made by putting other elements into another crystal's structure, and relaxing or resizing it with learned potentials"}, "ground_state": {"method": "r²SCAN+U", "program": "dft", "energy_above_hull_meV_per_atom": 117, "magnetic_order": "none"}, "notes_on_the_results": {"notes": ["The Born charges, as means over directions and each element's atoms, are 2.73 for Ni, 3.61 for Se and −1.66 for O. A line's dipole needn't follow from the mean Born charges, since their principal values run from 1.86 to 3.32 for Ni, from 1.35 to 5.04 for Se and from −3.78 to −0.44 for O."]}, "run_times": {"this_property": ["r²SCAN+U DFPT Γ-point phonons, permittivity and Born charges with their ground state (18 atoms, 60 k-points, further k-points of its own for the field's response): 68 s on 16 vCPUs (AMD EPYC)."]}}